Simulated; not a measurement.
{"material": "Pd on c-BN(001)", "family": "contacts to nitride semiconductors", "design": {"semiconductor": "c-BN", "face": "(001)", "contact": "Pd"}, "name": "Pd on c-BN(001)", "semiconductor": "c-BN", "semiconductor_face": "(001)", "contact": "Pd", "contact_structure": "fcc", "contact_space_group": "Fm-3m", "spin": "none, so any magnetic order is left out", "terminating_element": null, "segregated_element": null, "method": "Periodic cells of alternating semiconductor and contact, each with two interfaces and its own orientation of the contact, which takes the strain. The learned potential PET-MAD chose each cell's endings and arrangement. Our DFT code then relaxed all but the semiconductor's middle in r²SCAN (PAW, 480 eV). A barrier joins r²SCAN's Fermi level to the bulk's HSE06 band edges through the electrostatic potential in that middle, with spin–orbit coupling in the valence edge. It and the interface energy are means of the cell's two interfaces. The interface energy is against the bulk semiconductor and the strained contact, whose strain energy is the learned potential's, at the chemical potentials given, which are in the middle of any range that is left free, and against the pure element for any added atoms. That with no reservoir has each cell at the potentials that favour it least, of those that the two crystals allow. A relaxation has settled once its forces are under 0.12 eV/Å and the next step promises under 0.03 eV, or once they are under 0.35 eV/Å and two steps have gained under 0.03 eV.", "check_against_measurements": {"summary": "This method failed its comparison with measurements on such contacts. Against published electron barriers of 13 contacts on GaN and AlN, it was 1.16 eV off (root mean square), though studies of n-type and p-type layers differ by more than that among themselves. Within one study, the difference between two contacts was 1.00 eV off, which is worse than the 0.42 eV of predicting none. AlGaN₂, BN, most compounds and interface energies are unchecked. That comparison came before the search was made to favour stoichiometric faces, and a rerun of most of its cases was still worse than predicting none. The calculated gaps of GaN and AlN are 3.15 and 5.61 eV, against a measured 3.43 (Liu et al., MRS Proceedings) and 6.02 (Physical Review B 82, 075208, 2010). So these values are this method's, and aren't known to be a real contact's.", "properties": {}}, "notes": ["with one cell, the barrier is that of the arrangement found, and another search could give a different one", "every interface is clean and at 0 K; the search lets the outer 3 to 4 Å of each crystal mix, which for a reactive metal can take up most or all of the contact, as that may be only 11 Å thick", "the search is short and can miss the lowest arrangement, and the barriers have no image lowering or band bending", "the k-mesh is shifted to leave out the zone's centre, so states at a band's very edge aren't sampled; a negative barrier means that the Fermi level lies in the band, and its size is rough", "VASP supplied the band edges' small steps from the k-mesh to the true extrema, and the spin–orbit shift", "in choosing the cells, any more or less N than a stoichiometric face has was priced at whichever end of the semiconductor's range of chemical potentials favours it least"], "electron_barrier_eV": 3.44, "hole_barrier_eV": 2.34, "hse06_band_gap_eV": 5.78, "interface_energy_J_per_m2": 3.84, "interface_energy_with_no_reservoir_J_per_m2": 3.84, "values_are": "means over the cells", "cells_without_a_result": 0, "barrier_standard_error_eV": 0.27, "barrier_standard_error_is": "from the 0.27 eV by which such a contact's cells usually scatter", "chemical_potentials_against_the_elements_eV": {"B": -1.32, "N": -1.32, "Pd": 0.0}, "cells": [{"contact_face": "(311)", "contact_strains_percent": [6.8, -3.4], "area_angstrom2": 39.2, "formula": "B51N51Pd33", "electron_barrier_eV": 3.44, "hole_barrier_eV": 2.34, "interface_energy_J_per_m2": 3.84, "rough_electron_barriers_at_the_semiconductors_upper_and_lower_faces_from_the_field_in_its_middle_eV": [3.37, 3.51], "k_mesh": [6, 4, 1], "largest_force_eV_per_angstrom": 0.331, "relaxation_settled": true, "thickest_mixed_layer_angstrom": 0.0, "contact_atoms": 33, "contact_atoms_over_3.6_angstrom_from_the_semiconductors": 21, "structure_from_the_learned_potential": {"lattice_angstrom": [[-5.11, 0.0, 0.0], [-2.555, -7.665, 0.0], [-0.513, -2.685, 28.491]], "species": ["Pd", "Pd", "Pd", "Pd", "Pd", "Pd", "Pd", "Pd", "Pd", "B", "B", "B", "N", "N", "N", "N", "N", "N", "B", "B", "B", "B", "B", "B", "N", "N", "N", "N", "N", "N", "B", "B", "B", "B", "B", "B", "N", "N", "N", "N", "N", "N", "B", "B", "B", "B", "B", "B", "N", "N", "N", "N", "N", "N", "B", "B", "B", "B", "B", "B", "N", "N", "N", "N", "N", "N", "B", "B", "B", "B", "B", "B", "N", "N", "N", "N", "N", "N", "B", "B", "B", "B", "B", "B", "N", "N", "N", "N", "N", "N", "B", "B", "B", "B", "B", "B", "N", "N", "N", "N", "N", "N", "B", "B", "B", "B", "B", "B", "N", "N", "N", "Pd", "Pd", "Pd", "Pd", "Pd", "Pd", "Pd", "Pd", "Pd", "Pd", "Pd", "Pd", "Pd", "Pd", "Pd", "Pd", "Pd", "Pd", "Pd", "Pd", "Pd", "Pd", "Pd", "Pd"], "cartesian_positions_angstrom": [[-4.257, -6.16, -10.33], [-5.216, -3.681, -10.252], [-0.768, -1.091, -10.185], [-2.749, -2.843, -9.125], [-1.989, -5.366, -9.068], [-3.154, -0.233, -9.053], [-4.708, -5.161, -7.867], [-2.965, -7.54, -7.85], [-5.335, -2.533, -7.846], [-2.404, -2.564, -7.162], [-2.458, -0.028, -7.132], [-2.654, -5.088, -7.129], [-2.561, -1.313, -6.336], [-2.537, -3.81, -6.329], [-5.091, -3.841, -6.29], [-5.102, -6.502, -6.281], [-5.15, -1.258, -6.282], [-2.571, -6.268, -6.259], [-3.864, -1.272, -5.446], [-6.388, -6.392, -5.432], [-6.35, -3.854, -5.421], [-3.848, -3.812, -5.418], [-1.261, -1.283, -5.394], [-3.84, -6.385, -5.386], [-3.842, -0.002, -4.518], [-3.833, -2.547, -4.519], [-6.381, -5.116, -4.516], [-1.272, -2.565, -4.508], [-3.844, -5.101, -4.5], [-1.275, -0.004, -4.496], [-5.114, -5.107, -3.603], [-5.106, -2.555, -3.606], [-2.553, -5.108, -3.608], [-2.554, -2.554, -3.608], [-2.558, -0.002, -3.606], [-0.0, -0.002, -3.603], [-5.11, -3.832, -2.71], [-5.11, -1.278, -2.71], [-2.555, -3.832, -2.71], [-2.555, -1.278, -2.71], [-5.11, -6.387, -2.71], [-2.555, -6.387, -2.71], [-3.832, -6.387, -1.807], [-3.832, -3.832, -1.807], [-6.387, -6.387, -1.807], [-1.278, -3.832, -1.807], [-1.278, -1.278, -1.807], [-3.832, -1.278, -1.807], [-3.832, -5.11, -0.903], [-3.832, -2.555, -0.903], [-6.387, -5.11, -0.903], [-1.278, -2.555, -0.903], [-1.278, 0.0, -0.903], [-3.832, 0.0, -0.903], [0.0, 0.0, 0.0], [-2.555, -5.11, 0.0], [-2.555, 0.0, 0.0], [-5.11, -5.11, 0.0], [-5.11, -2.555, 0.0], [-2.555, -2.555, 0.0], [-2.555, -6.387, 0.903], [-2.555, -3.832, 0.903], [-5.11, -6.387, 0.903], [-5.11, -3.832, 0.903], [-5.11, -1.278, 0.903], [-2.555, -1.278, 0.903], [-3.832, -1.278, 1.807], [-6.387, -6.387, 1.807], [-1.278, -1.278, 1.807], [-3.832, -6.387, 1.807], [-3.832, -3.832, 1.807], [-1.278, -3.832, 1.807], [-3.832, 0.0, 2.71], [-6.387, -5.11, 2.71], [-1.278, 0.0, 2.71], [-3.832, -5.11, 2.71], [-3.832, -2.555, 2.71], [-1.278, -2.555, 2.71], [-2.551, -2.55, 3.603], [-2.55, 0.003, 3.608], [-5.112, -2.556, 3.605], [-0.003, 0.003, 3.602], [-2.555, -5.11, 3.6], [-5.109, -5.109, 3.608], [-2.558, -6.387, 4.506], [-2.553, -3.828, 4.504], [-5.111, -1.278, 4.51], [-5.113, -3.833, 4.517], [-2.544, -1.273, 4.516], [-5.108, -6.388, 4.52], [-3.829, -1.27, 5.385], [-6.395, -6.383, 5.396], [-3.825, -3.84, 5.391], [-1.286, -3.829, 5.402], [-3.826, -6.393, 5.41], [-1.267, -1.27, 5.422], [-3.818, -2.553, 6.283], [-6.392, -7.664, 6.286], [-6.416, -5.086, 6.306], [-3.83, -5.132, 6.31], [-1.271, -2.552, 6.346], [-1.253, 0.001, 6.363], [-2.57, -5.093, 7.159], [-5.078, -2.675, 7.175], [-5.071, -0.019, 7.18], [-2.561, -2.435, 7.2], [-5.138, -5.125, 7.25], [-5.123, -7.641, 7.271], [-4.997, -3.85, 8.044], [-5.277, -6.373, 8.077], [-2.654, -1.253, 8.077], [-3.012, -3.836, 8.794], [-2.187, -6.384, 8.814], [-4.61, -1.36, 8.817], [-5.763, -3.645, 9.924], [-1.79, -1.133, 9.95], [-4.626, -6.162, 9.983], [-4.15, -0.189, 11.243], [-3.403, -2.815, 11.292], [-2.372, -5.296, 11.307], [-0.778, -2.165, 12.277], [-4.1, -7.267, 12.346], [-4.973, -4.726, 12.363], [-2.386, -3.961, 13.611], [-3.25, -1.408, 13.561], [-6.647, -6.523, 13.594], [-4.074, -5.847, 14.692], [-4.924, -3.282, 14.683], [-0.676, -0.757, 14.675], [-3.197, -0.032, 15.87], [-6.582, -5.128, 15.927], [-2.316, -2.592, 15.903], [-4.828, -1.867, 17.06], [-3.179, -6.975, 16.998], [-4.022, -4.416, 17.023]]}, "structure_relaxed_in_r2scan": {"lattice_angstrom": [[-5.11, 0.0, 0.0], [-2.555, -7.665, 0.0], [-0.588, -2.666, 28.541]], "species": ["Pd", "Pd", "Pd", "Pd", "Pd", "Pd", "Pd", "Pd", "Pd", "B", "B", "B", "N", "N", "N", "N", "N", "N", "B", "B", "B", "B", "B", "B", "N", "N", "N", "N", "N", "N", "B", "B", "B", "B", "B", "B", "N", "N", "N", "N", "N", "N", "B", "B", "B", "B", "B", "B", "N", "N", "N", "N", "N", "N", "B", "B", "B", "B", "B", "B", "N", "N", "N", "N", "N", "N", "B", "B", "B", "B", "B", "B", "N", "N", "N", "N", "N", "N", "B", "B", "B", "B", "B", "B", "N", "N", "N", "N", "N", "N", "B", "B", "B", "B", "B", "B", "N", "N", "N", "N", "N", "N", "B", "B", "B", "B", "B", "B", "N", "N", "N", "Pd", "Pd", "Pd", "Pd", "Pd", "Pd", "Pd", "Pd", "Pd", "Pd", "Pd", "Pd", "Pd", "Pd", "Pd", "Pd", "Pd", "Pd", "Pd", "Pd", "Pd", "Pd", "Pd", "Pd"], "cartesian_positions_angstrom": [[-4.238, -6.174, -10.35], [-5.18, -3.702, -10.252], [-0.724, -1.105, -10.21], [-2.697, -2.842, -9.133], [-2.02, -5.402, -9.08], [-3.112, -0.238, -9.058], [-4.749, -5.158, -7.872], [-2.921, -7.553, -7.835], [-5.292, -2.53, -7.836], [-2.426, -2.561, -7.171], [-2.46, -0.033, -7.137], [-2.64, -5.083, -7.139], [-2.564, -1.313, -6.33], [-2.536, -3.805, -6.328], [-5.088, -3.843, -6.305], [-5.095, -6.503, -6.294], [-5.153, -1.249, -6.297], [-2.559, -6.262, -6.272], [-3.875, -1.28, -5.451], [-6.381, -6.388, -5.44], [-6.347, -3.846, -5.434], [-3.849, -3.814, -5.432], [-1.261, -1.282, -5.407], [-3.83, -6.383, -5.406], [-3.838, -0.006, -4.523], [-3.84, -2.552, -4.518], [-6.373, -5.11, -4.515], [-1.282, -2.56, -4.51], [-3.834, -5.101, -4.509], [-1.278, -0.001, -4.502], [-5.104, -5.107, -3.613], [-5.114, -2.555, -3.616], [-2.55, -5.107, -3.618], [-2.562, -2.556, -3.617], [-2.557, -0.002, -3.617], [-0.002, -0.003, -3.616], [-5.11, -3.832, -2.71], [-5.11, -1.278, -2.71], [-2.555, -3.832, -2.71], [-2.555, -1.278, -2.71], [-5.11, -6.387, -2.71], [-2.555, -6.387, -2.71], [-3.832, -6.387, -1.807], [-3.832, -3.832, -1.807], [-6.387, -6.387, -1.807], [-1.278, -3.832, -1.807], [-1.278, -1.278, -1.807], [-3.832, -1.278, -1.807], [-3.832, -5.11, -0.903], [-3.832, -2.555, -0.903], [-6.387, -5.11, -0.903], [-1.278, -2.555, -0.903], [-1.278, 0.0, -0.903], [-3.832, 0.0, -0.903], [0.0, 0.0, 0.0], [-2.555, -5.11, 0.0], [-2.555, 0.0, 0.0], [-5.11, -5.11, 0.0], [-5.11, -2.555, 0.0], [-2.555, -2.555, 0.0], [-2.555, -6.387, 0.903], [-2.555, -3.832, 0.903], [-5.11, -6.387, 0.903], [-5.11, -3.832, 0.903], [-5.11, -1.278, 0.903], [-2.555, -1.278, 0.903], [-3.832, -1.278, 1.807], [-6.387, -6.387, 1.807], [-1.278, -1.278, 1.807], [-3.832, -6.387, 1.807], [-3.832, -3.832, 1.807], [-1.278, -3.832, 1.807], [-3.832, 0.0, 2.71], [-6.387, -5.11, 2.71], [-1.278, 0.0, 2.71], [-3.832, -5.11, 2.71], [-3.832, -2.555, 2.71], [-1.278, -2.555, 2.71], [-2.553, -2.552, 3.616], [-2.553, 0.005, 3.615], [-5.111, -2.558, 3.618], [-0.002, -0.001, 3.616], [-2.554, -5.109, 3.612], [-5.111, -5.115, 3.616], [-2.557, -6.387, 4.505], [-2.552, -3.83, 4.506], [-5.112, -1.281, 4.509], [-5.108, -3.839, 4.516], [-2.547, -1.271, 4.513], [-5.109, -6.39, 4.517], [-3.831, -1.277, 5.395], [-6.393, -6.388, 5.406], [-3.824, -3.838, 5.406], [-1.283, -3.829, 5.418], [-3.827, -6.395, 5.42], [-1.269, -1.276, 5.433], [-3.822, -2.556, 6.281], [-6.39, -7.669, 6.284], [-6.415, -5.089, 6.31], [-3.837, -5.134, 6.309], [-1.268, -2.552, 6.356], [-1.257, -0.002, 6.363], [-2.576, -5.104, 7.162], [-5.069, -2.66, 7.185], [-5.07, -0.029, 7.184], [-2.571, -2.459, 7.202], [-5.139, -5.129, 7.259], [-5.134, -7.646, 7.28], [-4.983, -3.846, 8.05], [-5.285, -6.376, 8.091], [-2.667, -1.27, 8.078], [-3.012, -3.856, 8.818], [-2.179, -6.375, 8.813], [-4.614, -1.339, 8.837], [-5.757, -3.653, 9.928], [-1.803, -1.172, 9.941], [-4.62, -6.206, 9.99], [-4.169, -0.207, 11.263], [-3.406, -2.826, 11.322], [-2.403, -5.307, 11.315], [-0.791, -2.17, 12.287], [-4.137, -7.272, 12.378], [-5.001, -4.731, 12.385], [-2.375, -3.964, 13.633], [-3.248, -1.413, 13.595], [-6.654, -6.528, 13.618], [-4.058, -5.836, 14.705], [-4.907, -3.268, 14.69], [-0.669, -0.746, 14.692], [-3.165, -0.022, 15.896], [-6.536, -5.122, 15.953], [-2.292, -2.593, 15.933], [-4.844, -1.855, 17.074], [-3.165, -6.958, 17.029], [-4.011, -4.404, 17.054]]}}], "run_times": ["structure search with the learned potential PET-MAD, 2 runs (119 to 135 atoms): 718 to 811 s each on 16 vCPUs (AMD EPYC).", "r²SCAN relaxation in our DFT code (135 atoms): 173 s on 16 vCPUs (AMD EPYC).", "r²SCAN single point in our DFT code (135 atoms): 329 s on 16 vCPUs (AMD EPYC)."]}